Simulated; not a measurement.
{"formula": "SrGeSeO6", "space_group": "P-31c", "property": "electric field gradients and quadrupole couplings", "method": {"name": "r²SCAN", "program": "dft", "known_error": "In our tests on 74 crystals, 83 quadrupole couplings of various elements lay typically 10% from the measured ones, and within 25% four times in five, though small ones can be far off."}, "notes": ["The gradients are for atoms at rest. Vzz is the tensor's principal value of largest size. A coupling is the size of eQVzz/h, for the isotope's tabulated quadrupole moment Q (Stone, IAEA, INDC(NDS)-0833, 2021).", "The remaining notes are on the crystal's structure and ground state.", "The gap in r²SCAN is typically 20 to 30% too narrow, by our tests."], "structure": {"cell": {"a": 4.904, "c": 10.881}, "sites": [["Sr", "2b", 0, 0, 0], ["Ge", "2c", "1/3", "2/3", 0.25], ["Se", "2d", "2/3", "1/3", 0.25], ["O", "12i", 0.0132, 0.3884, 0.6545]], "relaxed_in": "r²SCAN", "starting_structure": "a calculated one from the Alexandria database"}, "values": {"sites": {"Sr": {"Vzz_1e21_V_per_m2": -7.99, "asymmetry": 0.0, "isotope": "87Sr", "quadrupole_coupling_size_MHz": 58.9, "highest_NQR_line_MHz": 9.82}, "Ge": {"Vzz_1e21_V_per_m2": 1.78, "asymmetry": 0.0, "isotope": "73Ge", "quadrupole_coupling_size_MHz": 8.41, "highest_NQR_line_MHz": 1.4}, "Se": {"Vzz_1e21_V_per_m2": 0.73, "asymmetry": 0.0}, "O": {"Vzz_1e21_V_per_m2": 13.9, "asymmetry": 0.65, "Vzz_axis": "at 15° to its shortest bond (to Se)", "isotope": "17O", "quadrupole_coupling_size_MHz": 8.58, "highest_NQR_line_MHz": 2.41}}}, "ground_state": {"method": "r²SCAN", "program": "dft", "energy_above_hull_meV_per_atom": 112, "magnetic_order": "none"}, "notes_on_the_results": {"notes": ["By Löwdin's projections, O's p orbital along the axis of Vzz holds 1.41 electrons, and the two across it 1.78 each on average. These counts move charge from anions to cations, so they compare only between sites with like neighbours, and to about 0.03 electron. In our tests such counts followed large changes of a gradient, but not always those of about 10%."]}, "run_times": {"this_property": ["r²SCAN single point with electric field gradients (18 atoms, 256 k-points): 20 s on 4 vCPUs (Intel Xeon).", "r²SCAN single point (18 atoms, 256 k-points): 25 s on 4 vCPUs (Intel Xeon).", "Together these used 3.0 vCPU-minutes."]}}